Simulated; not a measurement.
{"formula": "C16H24N6O6S2", "space_group": "P-1", "property": "relaxed structure and formation energy", "method": {"name": "r²SCAN+rVV10", "program": "dft", "known_error": "On molecular and organic crystals with hydrogen in our tests, none with a Hubbard U, it put 14 formation energies 0.1 eV per atom below their measured enthalpies, and made volumes 5% too small, on average. Its competing phases and elements may have used any of our builds. Put on one zero, their energies agreed within 0.13 meV per atom in nine of ten, but about one magnetic run in fifty ended in another state."}, "notes": ["The hull is built from a list of measured and predicted phases of these elements, in the same method. Most of those were relaxed by a learned potential and then loosely by DFT, which in a few left the potential's cell as it was.", "The formation energy leaves out zero-point energy, which matters with so much hydrogen, and in our tests those of compounds rich in N–H bonds lay 0.06 to 0.19 eV per atom below their measured enthalpies.", "The cohesive energy is relative to free atoms, and not to free molecules.", "An organic compound can lie far above the hull and still keep, since its bonds change only over high barriers.", "The groups are judged by their atoms' distances, and leave out bonds to metals.", "A label such as C1 counts that element's sites, in the structure's order.", "The formation energy is relative to graphite, H₂ molecules, O₂ molecules, N₂ molecules and orthorhombic S₈.", "Our list of phases has no other structure of this formula, so none was compared.", "In a crystal of molecules, the gap in r²SCAN+rVV10 was typically 35 to 45% narrower than by G₀W₀ in our tests."], "structure": {"cell": {"a": 6.706, "b": 7.653, "c": 10.489, "alpha": 99.16, "beta": 99.96, "gamma": 106.99}, "sites": [["C", "2i", 0.0349, 0.2604, 0.4466], ["C", "2i", 0.0138, 0.5866, 0.4692], ["C", "2i", 0.0731, 0.9934, 0.748], ["C", "2i", 0.1278, 0.9853, 0.2821], ["C", "2i", 0.1183, 0.8569, 0.6656], ["C", "2i", 0.2346, 0.2358, 0.4755], ["C", "2i", 0.2817, 0.0986, 0.3942], ["C", "2i", 0.4492, 0.3762, 0.1276], ["H", "2i", 0.091, 0.4548, 0.63], ["H", "2i", 0.1311, 0.2257, 0.0838], ["H", "2i", 0.193, 0.0809, 0.8358], ["H", "2i", 0.1786, 0.6372, 0.4572], ["H", "2i", 0.1921, 0.459, 0.1518], ["H", "2i", 0.2757, 0.8422, 0.689], ["H", "2i", 0.2529, 0.4278, 0.8385], ["H", "2i", 0.3544, 0.3239, 0.5633], ["H", "2i", 0.3428, 0.7547, 0.9299], ["H", "2i", 0.4364, 0.0789, 0.417], ["H", "2i", 0.3993, 0.0988, 0.0637], ["H", "2i", 0.4617, 0.3422, 0.8101], ["O", "2i", 0.0317, 0.6353, 0.1577], ["O", "2i", 0.1713, 0.8809, 0.0443], ["O", "2i", 0.4078, 0.8301, 0.229], ["N", "2i", 0.2456, 0.3485, 0.1326], ["N", "2i", 0.4085, 0.4523, 0.8332], ["N", "2i", 0.5094, 0.2297, 0.0864], ["S", "2i", 0.1895, 0.8203, 0.1716]], "relaxed_in": "r²SCAN+rVV10", "before_relaxation": {"source": "a measured one from the Crystallography Open Database", "space_group": "P-1", "cell": {"a": 6.686, "b": 7.798, "c": 10.669, "alpha": 100.04, "beta": 98.45, "gamma": 106.65}, "sites": [["C", "2i", 0.0213, 0.2582, 0.442], ["C", "2i", 0.0291, 0.5882, 0.4747], ["C", "2i", 0.0786, 0.9915, 0.7494], ["C", "2i", 0.1198, 0.9848, 0.2807], ["C", "2i", 0.1265, 0.8556, 0.6686], ["C", "2i", 0.2179, 0.2305, 0.4716], ["C", "2i", 0.2679, 0.0938, 0.3915], ["C", "2i", 0.4394, 0.3759, 0.1281], ["H", "2i", 0.0511, 0.4371, 0.6158], ["H", "2i", 0.1416, 0.2409, 0.1071], ["H", "2i", 0.1805, 0.0676, 0.8247], ["H", "2i", 0.1833, 0.6275, 0.4738], ["H", "2i", 0.196, 0.4463, 0.1633], ["H", "2i", 0.2623, 0.8398, 0.6889], ["H", "2i", 0.2837, 0.4416, 0.8358], ["H", "2i", 0.3194, 0.3056, 0.5473], ["H", "2i", 0.3674, 0.7557, 0.9171], ["H", "2i", 0.4022, 0.0756, 0.4127], ["H", "2i", 0.4018, 0.1204, 0.0591], ["H", "2i", 0.4583, 0.3629, 0.8024], ["O", "2i", 0.026, 0.641, 0.16], ["O", "2i", 0.1725, 0.8775, 0.048], ["O", "2i", 0.3989, 0.8267, 0.2283], ["N", "2i", 0.2361, 0.3516, 0.1334], ["N", "2i", 0.4183, 0.4576, 0.8322], ["N", "2i", 0.4979, 0.2304, 0.0852], ["S", "2i", 0.1844, 0.8198, 0.1725]]}}, "values": {"formation_energy_eV_per_atom": -0.365, "energy_above_hull_meV_per_atom": 132, "cohesive_energy_eV_per_atom": 4.65, "band_gap_eV": 4.24, "gap_is_direct": false, "least_direct_gap_eV": 4.37, "density_g_per_cm3": 1.55, "volume_Å3_per_atom": 9.15, "magnetic_order": "none", "covalent_groups_of_non_metals_per_formula_unit": {"C14H12O6S2": 1, "CH6N3": 2}, "dimensions_of_bonding": 0, "is_polar": false, "nearest_neighbours_Å": {"H–N": 1.01, "C–H": 1.08, "C–N": 1.33, "C–C": 1.38, "O–S": 1.46}, "neighbours": {"C1": "3 C (1 at 1.39, 1 at 1.40 and 1 at 1.50 Å)", "C2": "2 H at 1.09 and 1.10 Å (107° apart) and 2 C at 1.50 and 1.54 Å (C–C–C 112°)", "C3, C5, C6 and C7": "1 H at 1.08 to 1.09 Å and 2 C at 1.38 to 1.40 Å (C–C–C 119 to 121°)", "C4": "2 C at 1.39 Å (121° apart) and 1 S at 1.76 Å", "C8": "3 N at 1.33 Å", "H1, H3, H4, H6, H8 and H10": "1 C at 1.08 to 1.10 Å", "H2 and H9": "1 N at 1.01 Å, facing 1 O at 2.08 to 2.11 Å (N–H···O 141 to 143°)", "H5, H7, H11 and H12": "1 N at 1.02 Å, facing 1 O at 1.82 to 1.96 Å (N–H···O 167 to 176°)", "O1, O2 and O3": "1 S at 1.46 to 1.48 Å", "N1, N2 and N3": "2 H at 1.01 to 1.02 Å (115 to 120° apart) and 1 C at 1.33 Å", "S": "3 O (1 at 1.46, 1 at 1.47 and 1 at 1.48 Å) and 1 C at 1.76 Å"}, "lowest_mixture_of_other_formulas": [{"formula": "C", "share_of_atoms": 0.278}, {"formula": "(NH4)2S", "space_group": "Fm-3m", "share_of_atoms": 0.255, "formation_energy_eV_per_atom": -0.377, "structure_is_from": "OQMD"}, {"formula": "(NH4)2SO4", "space_group": "Pna2_1", "share_of_atoms": 0.208, "formation_energy_eV_per_atom": -0.92, "structure_is_from": "the Materials Project"}, {"formula": "(NH4)2CO3·H2O", "space_group": "Pnma", "share_of_atoms": 0.157, "formation_energy_eV_per_atom": -0.855, "structure_is_from": "OQMD"}, {"formula": "NH4CH2O2N", "space_group": "Ibam", "share_of_atoms": 0.102, "formation_energy_eV_per_atom": -0.731, "structure_is_from": "the Materials Project"}], "energy_above_that_mixture_meV_per_atom": 132}, "measured": ["Measured at 100 K: a = 6.686 Å, b = 7.798 Å, c = 10.669 Å, α = 100.04°, β = 98.45° and γ = 106.65° (Soegiarto and Ward, Crystal Growth & Design, 2009; COD 4509652). The relaxed volume is 3.7% smaller. In the measured cell, the relaxed fractional coordinates put every atom but H within 0.11 Å of its measured place, and every H within 0.27 Å. A measured place of H is often rough, above all where it was found with X-rays, which hardly see H and put it too near the atom that it is bonded to."], "notes_on_the_results": {"notes": ["DFT reaches this structure both by itself and after a learned potential has taken the relaxation's first steps. No distortion of lower symmetry was looked for, except any that an order of spins or orbitals brings, so the crystal may be unstable against one.", "The strongest bonds, judged by their lengths, form separate C₁₄H₁₂O₆S₂ and CH₆N₃ groups, and the shortest contact between those is H–O at 1.82 Å. Between atoms other than H it is O–N at 2.83 Å.", "No moments survive from a start with parallel spins.", "The band gap is indirect, from the zone-boundary point k = (0.5, 0, −0.5) to the zone-boundary point k = (−0.5, 0.5, 0.5). The least direct gap lies at a point near k = (0.43, −0.31, 0.33). Here k is in the reciprocal axes of the conventional cell."]}, "run_times": {"relaxation_and_ground_state": ["The learned potential PET-MAD, first guess at the structure, which DFT may not use (54 atoms): 24 s on 4 vCPUs (Intel Xeon).", "r²SCAN+rVV10 single point, 2 runs (54 atoms, 24 k-points, spin-polarised): 16 to 17 s each on 16 vCPUs (AMD EPYC).", "r²SCAN+rVV10 relaxation, 4 runs (54 atoms): from 18 s (18 k-points, 7 steps) to 42 s (24 k-points, 15 steps) on 16 vCPUs (AMD EPYC), summing to 1.9 min.", "r²SCAN+rVV10 single point with band energies, 3 runs (54 atoms, 24 k-points): from 7 s (bands at 15 k-points) to 25 s (bands at 93 k-points) on 16 vCPUs (AMD EPYC), summing to 46 s.", "Together these used 53 vCPU-minutes."]}}